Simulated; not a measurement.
{"formula": "CaAl2O4", "space_group": "P2_1/m", "property": "core-level shift in X-ray photoemission", "of": {"line": "Al 2p", "reference": "aluminium, in space group 225"}, "method": {"name": "r²SCAN without spin–orbit coupling, with a core electron taken out of one atom in a supercell of 112 atoms, and the valence electrons relaxed (ΔSCF). Our own script subtracts the reference crystal's result", "program": "VASP 6.6.1, with our DFT code and pydefect 0.10.1 for a charged supercell's images", "known_error": "In our tests on 16 lines of oxides with a gap, 11 shifts were 0.4 to 1.5 eV above the measured ones, by 1.1 on average, and the others, which were Ti's and those of the narrow-gap Bi₂O₂Se, were up to 0.8 below them."}, "notes": ["The hole leaves the supercell charged. The screening part includes a correction of +0.64 eV for its periodic images, with the electrons' permittivity of 3.1 that our DFT code gives in r²SCAN.", "Where Al is bonded to oxygen or fluorine, as here, its line is less sure than usual. In our tests on oxides, a second code's shifts differed from VASP's by 0.3 to 0.5 eV.", "Counted from the valence band's top, as the known error's measurements of such crystals are too, a shift tells as much of that top as of the atom's charge. Counted from the Fermi level, as most spectra are, the line would lie higher by up to that top's real distance from the conduction band. The top is r²SCAN's, whose error differs between kinds of state, so a small shift between two crystals with unlike tops may be the functional's.", "The sites of Al are numbered as the structure lists them, and a value without a site is the mean over its atoms.", "A positive shift is a higher binding energy than the reference's. The initial-state part is from the level's depth in the ground state, and the screening part is positive where the hole is screened less well than in the reference. Satellites, vibrations and surfaces are left out.", "The level's depth is from the crystal's own cell, and the screening part from two runs of the supercell with the same settings, with the hole and without. There the hole's atom is a species of its own, and the others may have softer PAW files.", "The reference was calculated at its measured structure.", "The remaining notes are on the crystal's structure and ground state.", "The gap in r²SCAN is typically 20 to 30% too narrow, by our tests."], "structure": {"cell": {"a": 5.559, "b": 3.761, "c": 7.052, "beta": 101.4}, "sites": [["Ca", "2e", 0.2313, 0.25, 0.4282], ["Al", "2e", 0.3464, 0.25, 0.8712], ["Al", "2e", 0.8442, 0.25, 0.8877], ["O", "2e", 0.0424, 0.25, 0.6969], ["O", "2e", 0.1433, 0.25, 0.0746], ["O", "2e", 0.5568, 0.25, 0.6934], ["O", "2e", 0.6421, 0.25, 0.0715]], "relaxed_in": "r²SCAN", "starting_structure": "a calculated one from the Materials Project"}, "values": {"binding_energy_from_the_valence_band_top_eV": 71.88, "binding_energy_shift_eV": -0.82, "initial_state_part_eV": -3.23, "screening_part_eV": 2.41, "binding_energy_from_the_valence_band_top_by_site_eV": {"Al1": 71.91, "Al2": 71.84}, "binding_energy_shift_by_site_eV": {"Al1": -0.79, "Al2": -0.86}, "initial_state_part_by_site_eV": {"Al1": -3.21, "Al2": -3.26}, "screening_part_by_site_eV": {"Al1": 2.42, "Al2": 2.39}, "counted_from": "the valence band's top", "reference_counted_from": "the Fermi level"}, "ground_state": {"method": "r²SCAN", "program": "our DFT code", "energy_above_hull_meV_per_atom": 0, "magnetic_order": "none"}, "run_times": {"this_property": ["Our DFT code, r²SCAN DFPT permittivity and Born charges with their ground state (14 atoms, 60 k-points): 47 s on 16 vCPUs (AMD EPYC).", "pydefect, image-charge correction: 2 s on 4 vCPUs (AMD EPYC).", "Its runs, timed or not, include those on its reference."]}}